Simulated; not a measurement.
{"formula": "AgAsSe3F6", "space_group": "C2/m", "property": "phonon spectrum", "method": {"name": "harmonic phonons by finite displacements in r²SCAN+rVV10", "program": "Our DFT code for the forces and phonopy 4.13 for the interpolation, with our own scripts for the force constants and sums", "known_error": "In our tests of r²SCAN, 11 of 136 crystals with a measured structure had an imaginary mode, and in 7 crystals whose lowest mode was at 20i to 73i cm⁻¹, VASP's lay within 9 cm⁻¹ of it."}, "notes": ["The LO–TO splitting is from Born charges and ε∞ found by perturbation theory in our DFT code with r²SCAN.", "The optical frequencies at Γ are without the shift of the longitudinal modes.", "The zone's boundary is listed only where a wave doubles the cell.", "A negative frequency is an imaginary one.", "Wavevectors q are in the reciprocal axes of the conventional cell. After ≡ comes the shortest equivalent one.", "The remaining notes are on the crystal's structure and ground state.", "r²SCAN+rVV10 puts Cu's and Ag's filled d levels too high, so such a compound's gap is typically 1 to 2 eV too narrow, and can close."], "caution": "Some of these results are doubtful; see the notes after them.", "structure": {"cell": {"a": 9.196, "b": 15.287, "c": 5.228, "beta": 92.59}, "sites": [["Ag", "2a", 0, 0, 0], ["Ag", "2d", 0, 0.5, 0.5], ["As", "4g", 0, 0.3244, 0], ["Se", "4i", 0.2249, 0, 0.6195], ["Se", "8j", 0.1099, 0.1184, 0.3949], ["F", "8j", 0.099, 0.3278, 0.2906], ["F", "8j", 0.1123, 0.2445, 0.8837], ["F", "8j", 0.1148, 0.4066, 0.887]], "relaxed_in": "r²SCAN+rVV10", "starting_structure": "a measured one from the Crystallography Open Database"}, "values": {"has_imaginary_modes": null, "highest_frequency_cm-1": 718, "optical_frequencies_at_gamma_cm-1": [31, 32, 35, 42, 45, 45, 52, 59, 62, 64, 67, 71, 72, 78, 81, 84, 86, 96, 99, 105, 114, 116, 118, 132, 139, 177, 194, 211, 226, 230, 238, 241, 244, 245, 253, 254, 254, 269, 273, 352, 355, 359, 360, 363, 365, 370, 371, 378, 379, 386, 386, 544, 554, 560, 564, 650, 655, 673, 678, 682, 688, 691, 695], "highest_longitudinal_frequency_at_gamma_cm-1": 716, "frequencies_at_zone_boundary_cm-1": {"q = (1/2, 1/2, 1/2)": [7, 19, 25, 35, 36, 41, 49, 52, 55, 58, 60, 61, 62, 67, 72, 76, 77, 78, 83, 85, 85, 88, 97, 103, 110, 116, 125, 147, 185, 190, 211, 234, 237, 239, 241, 245, 245, 249, 255, 256, 268, 273, 351, 354, 356, 357, 363, 364, 378, 378, 383, 383, 386, 387, 543, 555, 558, 565, 650, 653, 677, 679, 690, 692, 698, 698], "q = (1, 0, 1/2) ≡ (0, 1, 1/2)": [7, 19, 26, 29, 31, 42, 42, 46, 56, 58, 59, 60, 63, 68, 69, 70, 73, 82, 85, 86, 95, 99, 100, 105, 108, 116, 136, 136, 179, 194, 211, 236, 237, 239, 239, 243, 247, 250, 255, 257, 268, 272, 351, 355, 356, 359, 360, 368, 376, 379, 382, 384, 384, 388, 543, 556, 559, 564, 652, 652, 669, 688, 690, 690, 697, 699], "q = (1, 0, 0) ≡ (0, 1, 0)": [13, 28, 28, 32, 33, 35, 37, 41, 45, 52, 55, 56, 67, 68, 72, 77, 81, 81, 82, 88, 96, 97, 109, 112, 117, 119, 131, 141, 177, 195, 211, 227, 229, 238, 242, 243, 249, 250, 254, 254, 269, 273, 353, 356, 358, 362, 363, 364, 370, 371, 378, 382, 389, 405, 542, 555, 559, 565, 652, 659, 670, 679, 682, 691, 694, 718], "q = (0, 0, 1/2)": [16, 25, 25, 39, 42, 42, 46, 47, 53, 54, 60, 65, 65, 69, 71, 73, 76, 79, 80, 88, 90, 97, 102, 102, 106, 116, 135, 135, 180, 194, 213, 235, 236, 237, 240, 242, 248, 251, 257, 257, 268, 272, 351, 353, 355, 360, 361, 363, 378, 378, 381, 385, 386, 395, 544, 556, 558, 561, 649, 654, 672, 685, 687, 693, 694, 712], "q = (1/2, 1/2, 0)": [26, 27, 30, 32, 39, 42, 43, 45, 50, 52, 55, 62, 65, 67, 70, 72, 75, 79, 82, 83, 97, 97, 98, 115, 118, 118, 132, 143, 184, 191, 213, 227, 230, 239, 244, 244, 246, 246, 254, 255, 269, 273, 352, 355, 360, 360, 363, 364, 370, 371, 379, 382, 388, 397, 544, 559, 560, 564, 651, 654, 678, 680, 684, 684, 696, 709]}, "dispersion_cm-1": {"(ζ, 0, 0)": {"ζ = 0": [0, 0, 0, 31, 32, 40, 42, 45, 45, 54, 59, 62, 67, 69, 71, 72, 78, 81, 86, 86, 95, 99, 105, 114, 116, 118, 132, 140, 177, 194, 211, 226, 230, 238, 241, 244, 245, 253, 254, 254, 269, 273, 352, 355, 359, 360, 363, 365, 370, 371, 378, 386, 386, 393, 544, 558, 560, 564, 650, 655, 678, 679, 688, 691, 695, 698], "ζ = 5/12*": [-16, 21, 29, 37, 38, 40, 42, 46, 49, 53, 55, 65, 66, 67, 70, 72, 74, 80, 81, 86, 96, 98, 98, 115, 117, 118, 131, 143, 184, 191, 212, 227, 230, 239, 243, 244, 246, 248, 255, 255, 269, 273, 352, 355, 359, 360, 363, 365, 370, 371, 377, 385, 387, 396, 543, 560, 560, 564, 650, 653, 678, 680, 682, 690, 694, 706], "ζ = 1/2": [16, 24, 30, 39, 39, 40, 43, 48, 51, 52, 52, 62, 67, 68, 69, 73, 74, 78, 80, 84, 97, 97, 98, 115, 118, 118, 131, 143, 184, 191, 213, 227, 230, 239, 244, 245, 246, 246, 255, 255, 269, 273, 352, 355, 360, 360, 363, 364, 370, 371, 378, 384, 385, 398, 544, 559, 560, 564, 650, 654, 677, 680, 682, 688, 692, 710], "ζ = 1": [13, 28, 28, 32, 33, 35, 37, 41, 45, 52, 55, 56, 67, 68, 72, 77, 81, 81, 82, 88, 96, 97, 109, 112, 117, 119, 131, 141, 177, 195, 211, 227, 229, 238, 242, 243, 249, 250, 254, 254, 269, 273, 353, 356, 358, 362, 363, 364, 370, 371, 378, 382, 389, 405, 542, 555, 559, 565, 652, 659, 670, 679, 682, 691, 694, 718]}, "(0, ζ, 0)": {"ζ = 0": [0, 0, 0, 32, 32, 35, 42, 45, 47, 52, 59, 62, 64, 67, 71, 72, 81, 82, 84, 95, 98, 99, 105, 114, 116, 118, 132, 139, 177, 194, 211, 226, 230, 238, 242, 244, 245, 253, 254, 254, 269, 273, 352, 355, 359, 361, 363, 365, 370, 371, 379, 386, 386, 403, 544, 554, 560, 564, 655, 658, 673, 678, 682, 691, 695, 716], "ζ = 1/2*": [12, 20, 28, 31, 32, 38, 39, 42, 43, 50, 55, 59, 64, 69, 69, 77, 79, 83, 84, 90, 98, 99, 107, 113, 118, 118, 132, 140, 177, 194, 211, 226, 230, 238, 242, 244, 247, 252, 254, 254, 269, 273, 352, 355, 358, 361, 363, 365, 370, 371, 378, 384, 388, 404, 544, 554, 559, 565, 653, 659, 671, 679, 682, 693, 693, 717], "ζ = 1": [13, 28, 28, 32, 33, 35, 37, 41, 45, 52, 55, 56, 67, 68, 72, 77, 81, 81, 82, 88, 96, 97, 109, 112, 117, 119, 131, 141, 177, 195, 211, 227, 229, 238, 242, 243, 249, 250, 254, 254, 269, 273, 353, 356, 358, 362, 363, 364, 370, 371, 378, 382, 389, 405, 542, 555, 559, 565, 652, 659, 670, 679, 682, 691, 694, 718]}, "(0, 0, ζ)": {"ζ = 0": [0, 0, 0, 31, 32, 35, 42, 45, 45, 53, 59, 62, 64, 67, 72, 76, 78, 81, 86, 92, 95, 99, 105, 114, 116, 120, 132, 140, 177, 195, 211, 226, 230, 238, 241, 244, 245, 253, 254, 254, 269, 273, 352, 355, 359, 360, 363, 365, 370, 377, 378, 386, 386, 390, 544, 555, 560, 564, 650, 655, 674, 678, 688, 691, 695, 703], "ζ = 1/4*": [18, 23, 24, 33, 34, 36, 43, 49, 50, 52, 60, 62, 65, 68, 70, 76, 77, 78, 80, 87, 95, 98, 105, 111, 113, 116, 133, 138, 179, 194, 212, 231, 234, 237, 241, 243, 246, 252, 255, 256, 268, 273, 351, 354, 357, 359, 363, 363, 376, 378, 378, 386, 386, 393, 544, 556, 559, 563, 649, 654, 673, 684, 687, 690, 694, 708], "ζ = 1/2": [16, 25, 25, 39, 42, 42, 46, 47, 53, 54, 60, 65, 65, 69, 71, 73, 76, 79, 80, 88, 90, 97, 102, 102, 106, 116, 135, 135, 180, 194, 213, 235, 236, 237, 240, 242, 248, 251, 257, 257, 268, 272, 351, 353, 355, 360, 361, 363, 378, 378, 381, 385, 386, 395, 544, 556, 558, 561, 649, 654, 672, 685, 687, 693, 694, 712]}}, "density_of_states": {"bin_width_cm-1": 40, "percent_of_modes": [8, 19, 12, 3, 3, 6, 12, 0, 6, 12, 0, 0, 0, 4, 2, 0, 5, 7], "percent_imaginary": 0.1}, "mean_frequency_cm-1": null, "zero_point_energy_meV_per_atom": null, "vibrational_entropy_J_per_K_mol_atoms": null, "isochoric_heat_capacity_J_per_K_mol_atoms": null}, "ground_state": {"method": "r²SCAN+rVV10", "program": "our DFT code", "energy_above_hull_meV_per_atom": 0, "magnetic_order": "none"}, "notes_on_the_results": {"notes": ["The force constants are from frozen waves at 6 distinct wavevectors, on a superlattice that is at least 10 Å across. One 10.5 Å across wasn't run, since it might have passed our limits on one calculation's memory, time or number of runs. One more wave was calculated, where the interpolation was imaginary. One further wave was calculated apart, and the interpolation doesn't use it.", "It isn't settled whether any mode is imaginary. The lowest calculated mode is 3i cm⁻¹ at q = (1/2, 0, −1/2). That mode's stiffness is within the calculation's noise of zero. It has 58% of its kinetic energy on Ag, 25% on Se and 14% on F. Ag moves furthest.", "The sums over the modes don't count as values, since they need every mode to be real, which is in doubt. With every imaginary mode, which is 0.1% of all, taken as a real one of the same size, the sums over the zone give a mean frequency of 264 cm⁻¹, a zero-point energy of 49.1 meV per atom, and at 298 K an entropy of 31.7 and a heat capacity of 20.9 J/(K·mol of atoms). The lowest gap in the spectrum runs from 147 to 177 cm⁻¹.", "The dispersion's lines are in the reciprocal axes of the conventional cell, and run from Γ up to the wave that doubles the primitive cell. A point with * is interpolated, which is least sure for the lowest branches, and can make a real mode imaginary. At ζ = 0 the longitudinal modes have their shift for that direction. A mode with * that lies below the lowest calculated one may be the interpolation's own error. Here the interpolation may well make the lowest modes too soft."]}, "run_times": {"this_property": ["Our DFT code, r²SCAN+rVV10 single point, 204 runs: from 12 s (22 atoms, 80 k-points) to 1.8 min (88 atoms, 20 k-points) on 16 vCPUs (AMD EPYC), summing to 2.4 h.", "Our DFT code, r²SCAN DFPT permittivity and Born charges with their ground state (22 atoms, 45 k-points, further k-points of its own for the field's response): 77 s on 16 vCPUs (AMD EPYC).", "phonopy, phonon spectrum and thermal properties from given force constants (22 atoms): 7 s on 4 vCPUs (AMD EPYC).", "phonopy, phonon density of states from given force constants (22 atoms): 4 s on 4 vCPUs (AMD EPYC).", "phonopy, phonon dispersion from given force constants (22 atoms): 2 s on 4 vCPUs (AMD EPYC).", "Together these used 39 vCPU-hours."]}}